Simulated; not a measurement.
{"formula": "K3SmAs2S8", "space_group": "C2/c", "property": "band gap under pressure", "method": {"name": "r²SCAN+rVV10, from cells of slightly less and more volume with the shape and atoms relaxed, at 0 K", "program": "our DFT code", "known_error": "In our tests of r²SCAN on nine mostly stiff crystals without moments, the gap's dE/d ln V was on average 1.0 eV from the measured one and its dE/dP 7 meV per GPa, though a soft crystal's error per GPa can be many times that; none of those tests used our PAW files with 4f in the core."}, "notes": ["With 4f held in the core, the band edges are those of the other electrons, and the real crystal may have a 4f level between them.", "The remaining notes are on the crystal's structure and ground state.", "Sm is calculated as trivalent, with its 4f electrons held in the core, so their moment and levels are left out. Its PAW file is pslibrary's, regenerated with an added f projector that was set by agreement with VASP.", "Sm's empty 4f level may really lie below the conduction band, and narrow the gap.", "The gap in r²SCAN+rVV10 is typically 20 to 30% too narrow, by our tests."], "structure": {"cell": {"a": 10.365, "b": 18.595, "c": 8.753, "beta": 116.46}, "sites": [["K", "4a", 0, 0, 0], ["K", "4e", 0, 0.2362, 0.25], ["K", "4e", 0, 0.4957, 0.25], ["Sm", "4e", 0, 0.7435, 0.25], ["As", "8f", 0.219, 0.3785, 0.1047], ["S", "8f", 0.0118, 0.3576, 0.5161], ["S", "8f", 0.1833, 0.1755, 0.6488], ["S", "8f", 0.2005, 0.1714, 0.0618], ["S", "8f", 0.2456, 0.0085, 0.872]], "relaxed_in": "r²SCAN+rVV10", "starting_structure": "a measured one from the Crystallography Open Database"}, "values": {"gap_slope_with_pressure_meV_per_GPa": -58.0, "gap_slope_with_log_volume_eV": 1.04, "least_direct_gap_slope_with_log_volume_eV": 1.09, "hydrostatic_bulk_modulus_GPa": 18.0}, "ground_state": {"method": "r²SCAN+rVV10", "program": "our DFT code", "energy_above_hull_meV_per_atom": 0, "band_gap_eV": 2.0, "magnetic_order_without_4f_moments": "none"}, "notes_on_the_results": {"notes": ["With 2% less and more volume (steps of 0.02 in ln V), and the shape and atoms relaxed, the pressure changes by +0.38 and −0.34 GPa, which is a bulk modulus of 18.0 GPa. Each 1% of volume changes a by 0.24%, b by 0.46% and c by 0.43%, and the angles too.", "The r²SCAN+rVV10 gap changes by −21 meV when squeezed and by +21 meV when stretched, so dE/d ln V is 1.04 eV and dE/dP is −58.0 meV per GPa.", "The least direct gap changes by −21 meV when squeezed and by +22 meV when stretched, so its dE/d ln V is 1.09 eV and its dE/dP is −60.6 meV per GPa."]}, "run_times": {"this_property": ["Our DFT code, r²SCAN+rVV10 relaxation in a fixed cell, 7 runs (28 atoms, 48 k-points): from 33 s (3 steps) to 65 s (5 steps) on 16 vCPUs (AMD EPYC), summing to 5.7 min.", "Our DFT code, r²SCAN+rVV10 single point with band energies, 3 runs (28 atoms, 16 k-points, bands at 39 k-points): 18 to 23 s each on 16 vCPUs (AMD EPYC), summing to 64 s.", "Together these used 1.8 vCPU-hours."]}}